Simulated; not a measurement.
{"reaction": "ZnH(OEt) → ZnH2 + MeCHO", "what": "β-Hydride elimination from OEt in ethoxohydridozinc, in the gas", "ligands": {"OEt": "ethoxo"}, "about": "Each species is calculated as one uncharged molecule in vacuum, in its lowest form found, whatever its form in a real solid, liquid or vapour. Molecules are chosen to fill series, and some have never been made.", "series": ["β-Hydride elimination from OEt in MH(OEt), in the gas", "β-Hydride elimination from X in ZnHX, in the gas", "β-Hydride elimination from OEt in Zn(OEt)Z, in the gas"], "method": {"program": "The DFT code, in Gaussian basis sets, with all electrons and scalar relativity (X2C).", "structures": "Shapes, conformers and spins were searched with the learned potential OrbMol-v2. The lowest few of each spin were then relaxed in PBE0-D3(BJ), which also gave the harmonic vibrations. That used x2c-TZVPPall on C and H, and the energies' basis on other atoms.", "energies": "Single points on those structures, each with a search for lower electronic states, in x2c-TZVPPall (quadruple zeta from K on) with added diffuse functions, and with no counterpoise correction. Open shells are unrestricted, and so is a singlet where that lowers it. Each species has the spin that is lowest in ωB97M-V, which is the main method. ωB97M(2) is a double hybrid.", "CCSD(T)": "On restricted Hartree–Fock orbitals, in x2c-TZVPPall, plus MP2's change on going to x2c-QZVPPall with added diffuse functions. Hf to Hg instead have cc-pwCVTZ-PP and cc-pwCVQZ-PP, with core potentials. The valence is correlated, with any shells just under it, and the rest is frozen. It isn't extrapolated to a complete basis.", "thermal_terms": "An ideal gas at 1 bar, of rigid rotors with PBE0-D3(BJ)'s unscaled harmonic vibrations. The entropy of modes under about 100 cm⁻¹ is damped by Grimme's formula. Only one conformer counts, so entropies and free energies of floppy molecules are rough. All the methods share these terms, and the spin–orbit shift.", "charges_and_bond_orders": "Intrinsic charges and spin populations come from the DFT code's own form of intrinsic atomic orbitals, and bond orders are Wiberg–Mayer indices in similar orbitals.", "spin_orbit_coupling": "Only degenerate radicals' first-order lowering is counted, from their PBE0 orbitals, or for a free atom from the DFT code's built-in PBE atom."}, "check_against_measurements": "This kind of step is unchecked, as the check had no such case. On 16 measured enthalpies of reductive elimination (of H2, CH4, SiH4 or a halogen, mostly from groups 13 and 14), ωB97M-V is off by a mean of 11 kJ/mol (3.7%), and passes the marks that were set beforehand.", "check_of_the_search": "Of 139 random reactions that were searched again, with 2.5 times the effort and other random starts, 0 of 263 species and 2 of 32 saddles came out over 4 kJ/mol lower. The largest fall in a barrier was 41 kJ/mol (13%). The reaction enthalpies moved by a mean of 0.1 kJ/mol (0.04%). That leaves out 1 whose repeat hadn't ended.", "products_less_reactants": {"enthalpy_at_298_K_kJ_per_mol": {"ωB97M-V": 101.1, "PBE0-D3(BJ)": 110.0, "r²SCAN-D4": 110.7, "ωB97M(2)": 107.0, "CCSD(T)": 113.9}, "agreement": "The 5 values agree on its sign. They span 13 kJ/mol, or 13% of ωB97M-V's.", "its_parts_kJ_per_mol": {"ωB97M-V electronic energy": 120.3, "spin–orbit shift": 0.0, "PBE0-D3(BJ) zero-point energy": -22.9, "heating to 298 K": 3.7}, "PBE0-D3(BJ)_entropy_at_298_K_J_per_mol_K": 133, "ωB97M-V_Gibbs_energy_at_1_bar_kJ_per_mol": {"298 K": 62, "500 K": 33, "700 K": 5}, "D3(BJ)_dispersion's_part_of_PBE0's_value_kJ_per_mol": 6.0}, "barrier": {"path": "One step, in the reactant's spin, in which a hydrogen moves from the ligand's β carbon to the centre, through a four-membered ring. No other mechanism was searched, and one may be faster.", "search": "It's the lowest found in 16 tries with the learned potential OrbMol-v2, refined in PBE0-D3(BJ). It was followed downhill to both sides in PBE0-D3(BJ) too.", "check_against_measurements": "This reaction counts as unchecked, as the check had too few cases like it. A check on 9 measured activation energies (of β-hydride elimination from alkyls of B, Al and Ga, and of the decay of SiH4, Si2H6 and GeH4) missed its marks, as only 5 gave a saddle in PBE0. With ωB97M-V added for such saddles, 9 of the same cases give one, and ωB97M-V is off by a mean of 10 kJ/mol (6.3%), and most on Si2H6, whose saddle lies under its products. Its changes between like molecules are 83% off, and too few are clear for a verdict.", "from_the_separate_reactants_to_the_saddle_without_tunnelling": {"enthalpy_at_298_K_kJ_per_mol": {"ωB97M-V": 138.7, "PBE0-D3(BJ)": 135.5, "r²SCAN-D4": 125.5, "ωB97M(2)": 142.6, "CCSD(T)": 139.8}, "agreement": "The 5 values agree on its sign. They span 17 kJ/mol, or 12% of ωB97M-V's.", "its_parts_kJ_per_mol": {"ωB97M-V electronic energy": 156.0, "spin–orbit shift": 0.0, "PBE0-D3(BJ) zero-point energy": -16.5, "heating to 298 K": -0.9}, "PBE0-D3(BJ)_entropy_at_298_K_J_per_mol_K": -8, "ωB97M-V_Gibbs_energy_at_1_bar_kJ_per_mol": {"298 K": 141, "500 K": 141, "700 K": 141}, "D3(BJ)_dispersion's_part_of_PBE0's_value_kJ_per_mol": -0.2}, "saddle_in_PBE0-D3(BJ)": {"imaginary_wavenumber_cm⁻¹": 563, "breaking": [{"bond": "C–H", "length_Å": 1.725, "order": 0.37}, {"bond": "Zn–O", "length_Å": 2.048, "order": 0.1}], "forming": [{"bond": "Zn–H", "length_Å": 1.635, "order": 0.23}], "moving_hydrogen's_intrinsic_charge_e": -0.4, "centre's_intrinsic_charge_e": 1.21, "atoms_Å": "Zn 0.000 0.000 0.000; H -0.594 -1.257 0.590; C 0.171 2.481 -2.166; C 0.137 2.172 -0.701; O -0.942 1.813 -0.134; H 1.191 2.505 -2.548; H -0.431 1.773 -2.734; H -0.272 3.476 -2.287; H 1.201 0.815 -0.752; H 0.895 2.703 -0.106"}}, "rates": {"method": "Transition-state theory for this one path, with no tunnelling or recrossing. It's capped where the step or its reverse would outrun the collisions of hard spheres 5 Å across. It's the forward rate alone, in the high-pressure limit, so a small molecule at a reactor's pressure can be far slower, and a surface far faster. The rates aren't checked against measurements, and an error of 10 kJ/mol changes one 8-fold at 300 °C. The methods share their entropies, whose error can be tenfold too, and isn't in the spread.", "200 °C": {"log10_of_the_rate_per_s": {"ωB97M-V": -2.6, "PBE0-D3(BJ)": -2.2, "r²SCAN-D4": -1.1, "ωB97M(2)": -3.0, "CCSD(T)": -2.7}, "spread_across_methods_in_powers_of_ten": 1.9, "in_ωB97M-V": {"set_by": "the saddle", "ΔH_kJ_per_mol": 139, "log10_of_the_prefactor_of_exp(−ΔH/RT)_per_s": 12.7}}, "300 °C": {"log10_of_the_rate_per_s": {"ωB97M-V": 0.2, "PBE0-D3(BJ)": 0.5, "r²SCAN-D4": 1.4, "ωB97M(2)": -0.1, "CCSD(T)": 0.1}, "spread_across_methods_in_powers_of_ten": 1.6, "in_ωB97M-V": {"set_by": "the saddle", "ΔH_kJ_per_mol": 139, "log10_of_the_prefactor_of_exp(−ΔH/RT)_per_s": 12.9}}, "400 °C": {"log10_of_the_rate_per_s": {"ωB97M-V": 2.2, "PBE0-D3(BJ)": 2.5, "r²SCAN-D4": 3.2, "ωB97M(2)": 1.9, "CCSD(T)": 2.1}, "spread_across_methods_in_powers_of_ten": 1.3, "in_ωB97M-V": {"set_by": "the saddle", "ΔH_kJ_per_mol": 139, "log10_of_the_prefactor_of_exp(−ΔH/RT)_per_s": 13.0}}}, "species": [{"species": "ZnH(OEt)", "name": "ethoxohydridozinc", "formula": "C2H6OZn", "spin": "singlet", "starts_relaxed": {"by the learned potential": 32, "by DFT, until clearly higher": 3}, "in_PBE0-D3(BJ)": {"bonds_to_the_centre": [{"ligand": "H", "count": 1, "distances_Å": {"Zn–H": 1.495}, "bond_order": 0.68, "relaxed_force_constant_N_per_m": 244, "ligand's_intrinsic_charge_e": -0.44}, {"ligand": "OEt", "count": 1, "distances_Å": {"Zn–O": 1.762}, "bond_order": 0.38, "relaxed_force_constant_N_per_m": 345, "ligand's_intrinsic_charge_e": -0.76}], "angles_degrees": {"H–Zn–O": [175]}, "centre's_charge_e": {"intrinsic": 1.2, "Bader": 0.94}, "dipole_moment_D": 1.18, "highest_filled_level_eV": -7.25, "orbital_gap_eV": 6.89, "zero_point_energy_kJ_per_mol": 199.9, "entropy_at_298_K_J_per_mol_K": 330, "strongest_harmonic_infrared_bands_[cm⁻¹,km/mol]": [[484, 61], [513, 68], [1185, 206], [2043, 90], [2990, 91]], "atoms_Å": "Zn 0.000 0.000 0.000; H -0.856 -1.209 -0.200; C 1.390 1.969 -1.942; C 1.603 2.298 -0.479; O 0.997 1.396 0.400; H 1.884 2.696 -2.592; H 1.797 0.981 -2.180; H 0.323 1.975 -2.188; H 2.681 2.326 -0.271; H 1.219 3.307 -0.278"}}, {"species": "ZnH2", "name": "zinc dihydride", "formula": "H2Zn", "spin": "singlet", "starts_relaxed": {"by the learned potential": 8, "by DFT, until clearly higher": 3}, "in_PBE0-D3(BJ)": {"bonds_to_the_centre": [{"ligand": "H", "count": 2, "distances_Å": {"Zn–H": 1.527}, "bond_order": 0.51, "relaxed_force_constant_N_per_m": 222, "ligand's_intrinsic_charge_e": -0.51}], "angles_degrees": {"H–Zn–H": [180]}, "centre's_charge_e": {"intrinsic": 1.02, "Bader": 0.73}, "dipole_moment_D": 0.0, "highest_filled_level_eV": -8.05, "orbital_gap_eV": 7.32, "zero_point_energy_kJ_per_mol": 31.2, "entropy_at_298_K_J_per_mol_K": 201, "strongest_harmonic_infrared_bands_[cm⁻¹,km/mol]": [[662, 300], [1944, 315]], "atoms_Å": "Zn 0.000 0.000 0.000; H 1.428 -0.131 0.524; H -1.428 0.131 -0.524"}}, {"species": "MeCHO", "name": "acetaldehyde", "formula": "C2H4O", "smiles": "CC=O", "spin": "singlet"}], "run_times": ["search over shapes, conformers and spins, with the learned potential OrbMol-v2, 3 runs (3 to 10 atoms): 14 to 49 s each on 4 vCPUs (AMD EPYC).", "PBE0-D3(BJ) relaxations and vibrations, in the DFT code, 3 runs (3 to 10 atoms): 23 to 170 s each on 4 vCPUs (AMD EPYC).", "single points in four functionals, with PBE0's charges and bond orders, in the DFT code, 4 runs (3 to 10 atoms): 10 to 96 s each on 4 vCPUs (AMD EPYC).", "CCSD(T) in a triple-zeta basis, and MP2 in a quadruple-zeta one, in the DFT code, 2 runs (10 atoms): 56 to 65 s each on 8 vCPUs (AMD EPYC).", "CCSD(T) in a triple-zeta basis, and MP2 in a quadruple-zeta one, in the DFT code, 2 runs (3 to 7 atoms): 8 to 10 s each on 4 vCPUs (AMD EPYC).", "search for the saddle point, with the learned potential OrbMol-v2 (10 atoms): 53 s on 4 vCPUs (Intel Xeon).", "PBE0-D3(BJ) saddle search and vibrations, in the DFT code (10 atoms): 219 s on 4 vCPUs (AMD EPYC)."]}